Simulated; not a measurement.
{"formula": "LaAl2", "space_group": "Fd-3m", "property": "relaxed structure and ground state", "method": {"name": "rev-vdW-DF2", "program": "VASP 6.6.1", "in_general": "The crystal is relaxed with density functional theory in VASP, a plane-wave PAW code, using rev-vdW-DF2, a nonlocal van der Waals functional, with spin. DFT starts from a learned potential's guess (PET-MAD or PET-OMat) where that lies near the starting structure, and from the starting structure too where the guess goes far. A few collinear magnetic orders are tried wherever a moment survives, and the relaxation keeps the starting symmetry unless such an order lowers it. All this is at 0 K, for perfectly ordered crystals, without zero-point energy, spin–orbit coupling or a Hubbard U. VASP gives the energies, forces and stresses, and our own optimiser moves the atoms and the cell, with the stress corrected for the finite cutoff."}, "structure": {"origin_choice": 2, "cell": {"a": 8.104}, "sites": [["La", "8a", 0.125, 0.125, 0.125], ["Al", "16d", 0.5, 0.5, 0.5]], "relaxed_in": "rev-vdW-DF2", "starting_structure": "a calculated one from the Materials Project", "before_relaxation": {"space_group": "Fd-3m", "origin_choice": 2, "cell": {"a": 8.129}, "sites": [["La", "8a", 0.125, 0.125, 0.125], ["Al", "16d", 0.5, 0.5, 0.5]]}}, "values": {"volume_Å3_per_atom": 22.18, "density_g_per_cm3": 4.81, "formation_energy_eV_per_atom": -0.515, "band_gap_eV": 0.0, "magnetic_order": "none"}, "notes_on_the_results": {"notes": ["Relaxed LaAl₂: space group Fd-3m, 6 atoms in the primitive cell, 22.18 Å³ per atom, 4.81 g/cm³", "Neighbours: La has 12 Al at 3.36 Å and 4 La at 3.51 Å. Al has 6 Al at 2.87 Å and 6 La at 3.36 Å [icosahedron].", "Formation energy: −0.515 eV per atom, from double hcp La (space group P6_3/mmc) and fcc Al (space group Fm-3m).", "Magnetism: no moments. No lower state came from starting with parallel spins.", "Band gap (rev-vdW-DF2): none, so it is a metal. The density of states at the Fermi level, averaged over about 0.1 eV, is 0.68 per eV per atom."]}, "run_times": {"this_calculation": ["VASP, rev-vdW-DF2 single point, 4 runs (6 atoms): from 17 s (6×6×6 k-mesh, light settings) to 32 s (6×6×6 k-mesh, spin-polarised, light settings) on 16 vCPUs, summing to 96 s.", "The learned potential PET-OMat, finite-difference Hessian to precondition DFT's relaxation (6 atoms): 9 s on 4 vCPUs (Intel Xeon).", "VASP, rev-vdW-DF2 relaxation (6 atoms, 5×5×5 k-mesh, 3 steps): 57 s on 16 vCPUs (Intel Xeon).", "VASP, rev-vdW-DF2 single point with band energies (6 atoms, 7×7×7 k-mesh, bands at 47 k-points): 44 s on 16 vCPUs (AMD EPYC).", "Together these used 53 vCPU-minutes."]}}